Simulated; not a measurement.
{"formula": "Nb3Zn", "space_group": "Pm-3m", "property": "electric field gradients and quadrupole couplings", "method": {"name": "r²SCAN", "program": "dft", "known_error": "In our tests on 74 crystals, 83 quadrupole couplings of various elements lay typically 10% from the measured ones, and within 25% four times in five, though small ones can be far off."}, "notes": ["The gradients are for atoms at rest. Vzz is the tensor's principal value of largest size. A coupling is the size of eQVzz/h, for the isotope's tabulated quadrupole moment Q (Stone, IAEA, INDC(NDS)-0833, 2021)."], "structure": {"cell": {"a": 4.08}, "sites": [["Nb", "3c", 0, 0.5, 0.5], ["Zn", "1a", 0, 0, 0]], "relaxed_in": "r²SCAN", "starting_structure": "a calculated one from the Alexandria database"}, "values": {"sites": {"Nb": {"Vzz_1e21_V_per_m2": -0.87, "asymmetry": 0.0, "Vzz_axis": "along ⟨100⟩", "isotope": "93Nb", "quadrupole_coupling_size_MHz": 6.75, "highest_NQR_line_MHz": 1.13}, "Zn": {"Vzz_1e21_V_per_m2": 0.0}}}, "ground_state": {"method": "r²SCAN", "program": "dft", "energy_above_hull_meV_per_atom": 104, "magnetic_order": "none"}, "notes_on_the_results": {"notes": ["Among the atoms of Nb, Vzz lies along 3 different directions.", "By Löwdin's projections, Nb's d orbitals hold 4.52 electrons, and dxy + dx²−y² − (dxz + dyz)/2 − dz² is −0.03, with z along the axis of Vzz. These counts move charge from anions to cations, so they compare only between sites with like neighbours, and to about 0.03 electron. A positive imbalance makes Vzz more positive, but uneven p orbitals, which aren't counted, often outweigh it."]}, "run_times": {"this_property": ["r²SCAN single point with electric field gradients, 2 runs (4 atoms): 10 s (5,488 k-points) and 18 s (16,384 k-points) on 4 vCPUs (Intel Xeon).", "r²SCAN single point (4 atoms, 3,456 k-points): 4 s on 4 vCPUs (AMD EPYC).", "Together these used 2.1 vCPU-minutes."]}}